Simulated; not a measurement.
{"material": "amorphous SiO₂/largely crystalline HfO₂ with an oxide layer of 50% Ga and 50% Nb", "family": "dipole layers between amorphous silica and largely crystalline hafnia", "design": {"dopant": "Ga", "codopant": "Nb", "share": 50}, "added_cations_1e14_per_cm2": {"Ga": 3.63, "Nb": 3.63}, "method": "Learned potentials made this structure. NEP89 quenched the two films, and PET-MAD relaxed them, and then, with every mass set to 25 u, melted the middle of the stack at 5000 K, held it at 3200 K for 4.5 ps, cooled it to 1400 K in 9 ps and then to 100 K, and relaxed it. r²SCAN at 500 eV (PAW, Γ point, dipole correction) then relaxed it for up to 12 steps, towards 0.12 eV/Å. Atoms tagged 0 stayed where the potentials put them, and those tagged 2 moved as one body. The undoped stacks' and crystalline oxides' values were calculated beforehand in the DFT code, with the same PAW files. A threshold shift is the vacuum step of a blank, which is the same stack with a layer of HfO₂, less this stack's.", "check_against_measurements": "This method missed its check: for six elements, differences between mean shifts were 0.32 V off, where 0.25 was allowed and predicting no change gives 0.44. That supports a large change's direction, and not its size. The other quantities are unchecked. No measured shift was compared for Ga. No measured shift was compared for Nb.", "limits": "There is no silicon channel, gate metal or fixed charge, and the layer was put at the interface by hand. The potentials have no explicit long-range electrostatics. PET-MAD's energies favour large dipoles more than r²SCAN's do, so it probably exaggerates differences between layers. The slab's free faces can set its gap. The melt's height is fixed by an assumed volume for each oxide, which the added thickness mostly repeats.", "note": "This is one small glass. Its step scatters from glass to glass by 0.6 to 1.2 V, depending on the layer, so only the mean of many is a prediction. A state's shares are as the DFT code divides it among the atoms, and another division would give other shares.", "zero_of_the_shifts": "The blank only adds HfO₂ to HfO₂, which should shift nothing, yet its vacuum step lies 0.26 ± 0.05 V from that of the stack with no layer, for an unknown cause. So the zero of these shifts is unsure by about that much, and those from the blank were mostly more negative than the measured ones. This layer's mean shift is negative from the blank and positive from the stack with no layer, so the calculation doesn't show which way it moves a threshold.", "threshold_shift_of_all_cells_V": {"mean": -0.053, "standard_error": 0.07, "cells": 127, "mean_from_the_stack_with_no_layer": 0.209}, "r2SCAN": {"vacuum_step_hafnia_less_silica_eV": -2.718, "slab_gap_eV": 2.786, "highest_filled_state_shares": {"O": 0.95, "Si": 0.04, "Hf": 0.0, "Ga": 0.0, "Nb": 0.0}, "lowest_empty_state_shares": {"O": 0.3, "Si": 0.0, "Hf": 0.04, "Ga": 0.01, "Nb": 0.65}, "threshold_shift_V": 1.547, "largest_force_left_eV_per_angstrom": 0.105, "dopants": {"Ga": {"effective_coordination_number": 4.09, "oxygen_bond_angstrom": 1.85, "share_of_its_oxygens_on_Si": 0.13, "share_of_its_oxygens_on_Hf": 0.47}, "Nb": {"effective_coordination_number": 4.04, "oxygen_bond_angstrom": 1.873, "share_of_its_oxygens_on_Si": 0.2, "share_of_its_oxygens_on_Hf": 0.33}}, "Si_O_Si_bridges": 45, "oxygens_on_one_Si": 7, "O_O_bonds": 0}, "structure_from_the_learned_potentials": {"cell_angstrom": [10.5, 10.5, 29.0], "elements": "O O O O O Si Si O O O O O O O Si O O Si O O O Si Si Si Si O O Si O O O Si O Si O O O O O O O Si O O O Si O Si O O Si Si O O Si O Si O O Si Si O O O Si O Si O O Si O Si Hf Hf Hf Hf Hf O O O O Hf O O Hf O Hf Hf Hf O O O O Hf O Hf O O O O O O O O O O O O O O O Hf Hf O Hf O Hf O O O Hf O Hf O O O O Hf O Hf O Hf Hf Hf O O O O O O O O O Hf O Ga O O O Nb O O O O O O O Ga Ga O Nb O Nb O O Ga O Nb", "tags": "111011110011111000011110100010110000011011011000010000010010110001100001212121212122212122111222111222212211211212212212111122111111212212212211111111111111111111111111", "positions_angstrom": [[2.114, 3.072, 16.639], [2.148, 7.607, 10.385], [2.237, 4.166, 9.801], [6.349, 4.383, 5.649], [6.925, 9.155, 8.912], [1.932, 8.706, 11.69], [8.893, 5.508, 14.853], [0.749, 7.674, 12.395], [3.03, 7.819, 6.001], [0.044, 4.913, 8.379], [0.146, 0.382, 9.685], [9.098, 6.83, 13.892], [7.879, 0.547, 10.55], [5.123, 7.267, 11.83], [0.688, 0.803, 11.164], [4.617, 9.996, 6.17], [5.6, 1.878, 5.655], [1.66, 4.864, 8.436], [2.139, 3.711, 7.403], [0.838, 10.003, 12.19], [7.328, 8.38, 11.371], [4.389, 7.703, 13.199], [2.464, 8.802, 9.312], [7.954, 4.515, 5.913], [6.528, 6.969, 11.086], [3.749, 8.804, 8.35], [10.024, 2.492, 7.335], [2.183, 3.877, 5.782], [4.502, 2.672, 10.242], [4.959, 3.397, 7.728], [9.928, 1.653, 11.782], [7.116, 4.269, 12.584], [3.728, 3.622, 5.353], [8.817, 10.15, 6.049], [9.662, 0.844, 5.318], [1.021, 2.878, 5.187], [1.15, 9.013, 8.348], [4.067, 6.246, 13.928], [6.43, 6.714, 9.463], [2.187, 6.271, 7.84], [7.216, 5.646, 11.707], [2.826, 2.631, 10.03], [5.723, 0.973, 8.128], [9.287, 8.756, 9.897], [2.582, 9.875, 10.542], [6.803, 7.678, 8.2], [1.872, 5.429, 5.374], [10.202, 9.527, 8.832], [5.679, 7.827, 7.031], [1.896, 1.91, 11.118], [5.149, 3.364, 6.101], [10.038, 2.383, 5.707], [9.385, 9.998, 7.55], [8.171, 4.303, 7.529], [5.798, 0.552, 6.546], [3.081, 1.692, 8.668], [9.48, 3.697, 8.277], [8.848, 3.365, 5.167], [7.667, 2.985, 11.771], [4.233, 8.568, 6.836], [7.822, 9.447, 10.235], [9.028, 2.95, 9.633], [7.244, 10.468, 6.166], [8.555, 5.945, 5.397], [9.135, 7.288, 6.116], [5.597, 3.982, 13.016], [4.681, 2.109, 8.688], [8.223, 7.359, 7.475], [0.26, 7.228, 6.294], [1.817, 6.752, 6.329], [8.934, 8.699, 5.314], [8.614, 2.01, 10.91], [0.945, 1.306, 23.397], [5.153, 4.746, 19.732], [3.539, 3.057, 22.312], [10.45, 8.368, 19.63], [8.788, 6.556, 22.289], [6.322, 10.06, 19.843], [2.423, 4.805, 22.016], [6.353, 6.424, 19.837], [7.668, 4.807, 22.004], [5.128, 1.334, 19.704], [4.91, 3.061, 23.785], [7.352, 10.051, 23.822], [6.204, 1.305, 23.408], [9.034, 9.987, 20.119], [3.54, 6.558, 22.309], [10.365, 4.85, 19.648], [8.786, 10.056, 22.288], [2.096, 3.054, 23.833], [6.339, 3.017, 20.129], [3.835, 6.584, 20.165], [3.852, 10.075, 20.151], [6.205, 4.806, 23.405], [10.154, 3.056, 23.764], [0.949, 4.804, 23.399], [1.061, 2.999, 19.464], [9.03, 1.367, 18.295], [6.468, 4.561, 18.111], [4.949, 1.313, 21.827], [4.95, 8.307, 21.825], [7.353, 6.556, 23.82], [2.095, 6.557, 23.826], [6.654, 1.505, 14.176], [7.669, 8.306, 22.001], [10.196, 1.31, 21.807], [9.117, 3.045, 20.223], [8.965, 4.582, 18.232], [10.197, 8.31, 21.809], [3.656, 10.087, 16.502], [1.147, 10.084, 19.962], [6.206, 8.304, 23.404], [7.639, 6.227, 18.083], [7.353, 3.058, 23.822], [0.948, 8.307, 23.396], [3.663, 4.764, 18.321], [3.538, 10.06, 22.308], [4.909, 10.06, 23.78], [9.526, 9.156, 17.768], [2.094, 10.057, 23.829], [2.69, 9.924, 18.516], [9.073, 6.703, 19.695], [7.733, 2.986, 18.677], [4.075, 8.255, 18.189], [10.155, 6.558, 23.763], [4.909, 6.558, 23.785], [3.816, 3.031, 20.192], [5.39, 8.198, 19.767], [1.478, 8.299, 18.132], [5.289, 8.767, 16.33], [6.799, 8.245, 18.129], [2.512, 6.551, 18.554], [8.786, 3.057, 22.289], [10.466, 1.262, 19.697], [2.421, 1.309, 22.014], [10.197, 4.805, 21.811], [8.19, 6.119, 16.18], [2.424, 8.31, 22.015], [4.947, 4.811, 21.826], [0.256, 8.728, 15.181], [10.153, 10.062, 23.762], [7.668, 1.306, 22.01], [6.912, 9.903, 16.26], [7.705, 10.181, 18.327], [1.103, 6.598, 20.033], [7.655, 0.2, 14.7], [3.754, 1.75, 14.477], [5.425, 6.69, 16.481], [9.176, 0.698, 15.731], [9.962, 8.411, 13.502], [3.094, 8.567, 12.844], [1.143, 0.606, 17.672], [10.314, 4.786, 15.166], [4.893, 3.8, 15.683], [8.604, 9.697, 13.487], [6.492, 1.402, 18.14], [0.996, 5.23, 18.021], [5.354, 2.672, 14.219], [2.693, 3.127, 18.564], [2.566, 5.95, 16.246], [4.302, 5.516, 15.62], [1.362, 0.607, 15.139], [2.807, 1.31, 15.936], [5.196, 8.507, 14.377], [7.993, 4.504, 13.96], [1.157, 4.657, 16.293], [3.563, 1.447, 18.207], [10.487, 10.188, 16.376]]}, "structure_after_r2SCAN": {"cell_angstrom": [10.5, 10.5, 29.0], "elements": "O O O O O Si Si O O O O O O O Si O O Si O O O Si Si Si Si O O Si O O O Si O Si O O O O O O O Si O O O Si O Si O O Si Si O O Si O Si O O Si Si O O O Si O Si O O Si O Si Hf Hf Hf Hf Hf O O O O Hf O O Hf O Hf Hf Hf O O O O Hf O Hf O O O O O O O O O O O O O O O Hf Hf O Hf O Hf O O O Hf O Hf O O O O Hf O Hf O Hf Hf Hf O O O O O O O O O Hf O Ga O O O Nb O O O O O O O Ga Ga O Nb O Nb O O Ga O Nb", "tags": "111011110011111000011110100010110000011011011000010000010010110001100001212121212122212122111222111222212211211212212212111122111111212212212211111111111111111111111111", "positions_angstrom": [[1.991, 3.006, 16.5], [2.154, 7.551, 10.34], [2.223, 4.144, 9.804], [6.349, 4.383, 5.649], [6.919, 9.151, 8.913], [1.873, 8.622, 11.647], [8.796, 5.516, 14.755], [0.671, 7.583, 12.298], [3.03, 7.819, 6.001], [0.044, 4.913, 8.379], [0.138, 0.383, 9.677], [8.967, 6.814, 13.764], [7.874, 0.536, 10.558], [5.08, 7.235, 11.759], [0.692, 0.766, 11.158], [4.617, 9.996, 6.17], [5.6, 1.878, 5.655], [1.66, 4.864, 8.436], [2.139, 3.711, 7.403], [0.774, 9.927, 12.159], [7.312, 8.346, 11.349], [4.324, 7.616, 13.123], [2.46, 8.773, 9.297], [7.954, 4.515, 5.913], [6.505, 6.941, 11.051], [3.749, 8.804, 8.35], [10.024, 2.492, 7.335], [2.183, 3.877, 5.782], [4.493, 2.656, 10.235], [4.959, 3.397, 7.728], [9.938, 1.627, 11.78], [7.047, 4.234, 12.535], [3.728, 3.622, 5.353], [8.817, 10.15, 6.049], [9.662, 0.844, 5.318], [1.021, 2.878, 5.187], [1.15, 9.013, 8.348], [4.03, 6.156, 13.853], [6.422, 6.692, 9.437], [2.187, 6.271, 7.84], [7.178, 5.621, 11.685], [2.82, 2.613, 10.027], [5.723, 0.973, 8.128], [9.286, 8.758, 9.905], [2.528, 9.828, 10.546], [6.803, 7.678, 8.2], [1.872, 5.429, 5.374], [10.202, 9.527, 8.832], [5.679, 7.827, 7.031], [1.911, 1.866, 11.127], [5.149, 3.364, 6.101], [10.038, 2.383, 5.707], [9.385, 9.998, 7.55], [8.171, 4.303, 7.529], [5.798, 0.552, 6.546], [3.069, 1.682, 8.658], [9.48, 3.697, 8.277], [8.848, 3.365, 5.167], [7.686, 2.965, 11.773], [4.233, 8.568, 6.836], [7.812, 9.438, 10.232], [9.042, 2.942, 9.637], [7.244, 10.468, 6.166], [8.555, 5.945, 5.397], [9.135, 7.288, 6.116], [5.509, 3.913, 12.873], [4.67, 2.105, 8.677], [8.223, 7.359, 7.475], [0.26, 7.228, 6.294], [1.817, 6.752, 6.329], [8.934, 8.699, 5.314], [8.629, 1.994, 10.903], [0.827, 1.225, 23.254], [5.03, 4.674, 19.588], [3.422, 2.976, 22.169], [10.325, 8.298, 19.484], [8.67, 6.475, 22.146], [6.193, 9.995, 19.712], [2.306, 4.724, 21.874], [6.219, 6.348, 19.716], [7.55, 4.726, 21.862], [5.003, 1.258, 19.561], [4.793, 2.98, 23.643], [7.235, 9.97, 23.679], [6.087, 1.224, 23.266], [8.911, 9.913, 19.989], [3.423, 6.477, 22.167], [10.238, 4.769, 19.502], [8.668, 9.975, 22.145], [1.979, 2.973, 23.69], [6.207, 2.941, 19.99], [3.705, 6.504, 20.023], [3.725, 9.99, 20.006], [6.087, 4.725, 23.263], [10.037, 2.975, 23.621], [0.832, 4.723, 23.256], [0.941, 2.915, 19.327], [8.903, 1.294, 18.167], [6.339, 4.491, 17.98], [4.832, 1.232, 21.684], [4.832, 8.226, 21.682], [7.236, 6.475, 23.677], [1.978, 6.476, 23.683], [6.542, 1.466, 14.132], [7.552, 8.225, 21.858], [10.079, 1.229, 21.664], [8.989, 2.965, 20.083], [8.831, 4.51, 18.104], [10.08, 8.229, 21.666], [3.546, 10.008, 16.366], [1.022, 10.005, 19.82], [6.089, 8.223, 23.261], [7.51, 6.163, 17.965], [7.235, 2.976, 23.679], [0.831, 8.226, 23.254], [3.546, 4.681, 18.172], [3.42, 9.978, 22.166], [4.791, 9.978, 23.638], [9.407, 9.086, 17.65], [1.977, 9.976, 23.687], [2.569, 9.84, 18.367], [8.943, 6.625, 19.579], [7.602, 2.914, 18.539], [3.95, 8.176, 18.048], [10.038, 6.476, 23.62], [4.791, 6.477, 23.642], [3.679, 2.959, 20.05], [5.262, 8.126, 19.628], [1.353, 8.218, 17.998], [5.186, 8.693, 16.218], [6.678, 8.177, 18.024], [2.379, 6.479, 18.411], [8.668, 2.976, 22.146], [10.343, 1.181, 19.552], [2.304, 1.228, 21.871], [10.08, 4.724, 21.668], [8.145, 6.15, 16.098], [2.306, 8.229, 21.873], [4.83, 4.73, 21.683], [0.127, 8.658, 15.05], [10.035, 9.981, 23.62], [7.551, 1.225, 21.868], [6.81, 9.822, 16.147], [7.579, 10.111, 18.197], [0.979, 6.515, 19.893], [7.545, 0.14, 14.582], [3.633, 1.684, 14.342], [5.352, 6.605, 16.388], [9.055, 0.643, 15.624], [9.863, 8.372, 13.341], [3.006, 8.457, 12.822], [1.025, 0.524, 17.535], [10.219, 4.792, 15.029], [4.782, 3.716, 15.569], [8.527, 9.685, 13.379], [6.359, 1.328, 18.008], [0.876, 5.136, 17.888], [5.23, 2.617, 14.078], [2.564, 3.051, 18.41], [2.456, 5.921, 16.137], [4.205, 5.436, 15.547], [1.233, 0.545, 15.005], [2.69, 1.232, 15.794], [5.138, 8.432, 14.285], [7.83, 4.492, 13.964], [1.062, 4.607, 16.144], [3.441, 1.372, 18.068], [10.362, 10.112, 16.238]]}, "run_times": ["melt and quench of 2 cells with the learned potential PET-MAD, 64 runs (168 atoms): 3,096 to 5,842 s each on 4 vCPUs (AMD EPYC, Intel Xeon).", "r²SCAN relaxation, 127 runs (168 atoms): 116 to 860 s each on 16 vCPUs (AMD EPYC, Intel Xeon).", "HSE06 single point, 4 runs (168 atoms): 423 to 811 s each on 16 vCPUs (AMD EPYC, Intel Xeon)."]}